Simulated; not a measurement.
{"formula": "Sr4Sn5Si2", "space_group": "P2/m", "property": "relaxed structure and formation energy", "method": {"name": "r²SCAN", "program": "dft", "known_error": "On alloys and other crystals with few anions or none in our tests, it missed measured formation enthalpies by 0.05 eV per atom and volumes by 1.5% on average. Its competing phases and elements may have used any of our builds. Put on one zero, their energies agreed within 0.13 meV per atom in nine of ten, but about one magnetic run in fifty ended in another state."}, "notes": ["A learned potential took the relaxation's first steps, and DFT finished it. No distortion of lower symmetry was looked for, except any that an order of spins or orbitals brings, so the crystal may be unstable against one.", "The values with spin–orbit coupling rest on a further run, with no atom moved. All the others leave it out.", "The hull is built from a list of measured and predicted phases of these elements, in the same method. Most of those were relaxed by a learned potential and then loosely by DFT, which in a few left the potential's cell as it was.", "The states at the Fermi level are averaged over about 0.1 eV.", "A label such as Sr1 counts that element's sites, in the structure's order.", "The formation energy is relative to fcc Sr (ferromagnetic in r²SCAN, unlike the real metal; the moments lower that metal by about 8 meV per Sr atom), grey Sn and diamond Si.", "Our list of phases has no other structure of this formula, so none was compared.", "r²SCAN puts grey tin, the reference for Sn, about 0.1 eV per atom too far below white tin, the metal (against the real difference in Mehl et al., arXiv:2010.07168). So a metal's formation energy can be about 0.1 eV too high for each Sn atom, as our fit to measured intermetallics also finds, with a wide scatter. That changes its energy above the hull only where elemental Sn is a competing phase."], "values": {"formation_energy_eV_per_atom": -0.528, "energy_above_hull_meV_per_atom": 70, "cohesive_energy_eV_per_atom": 3.51, "band_gap_eV": 0.0, "states_at_fermi_level_per_eV_per_atom": 0.43, "unenhanced_sommerfeld_coefficient_mJ_per_K2_per_mol_of_atoms": 1.02, "density_g_per_cm3": 5.03, "volume_Å3_per_atom": 30.04, "magnetic_order": "none", "formation_energy_with_spin_orbit_eV_per_atom": -0.53, "band_gap_with_spin_orbit_eV": 0.0, "states_at_fermi_level_with_spin_orbit_per_eV_per_atom": 0.43, "dimensions_of_bonding": 3, "is_polar": false, "nearest_neighbours_Å": {"Si–Si": 2.36, "Sn–Si": 2.66, "Sn–Sn": 2.94, "Sr–Si": 3.43}, "neighbours": {"Sr1": "4 Si (2 at 3.44 and 2 at 3.49 Å) and 6 Sn (2 at 3.45, 2 at 3.55 and 2 at 3.59 Å)", "Sr2": "2 Si at 3.43 Å, 8 Sn at 3.45 to 3.58 Å and 3 Sr (1 at 4.16 and 2 at 4.21 Å)", "Sn1": "4 Sn (2 at 3.14 and 2 at 3.15 Å) and 4 Sr at 3.47 Å", "Sn2": "1 Si at 2.66 Å, 2 Sn at 2.94 and 3.14 Å and 6 Sr (2 at 3.45, 2 at 3.55 and 2 at 3.59 Å)", "Sn3": "1 Si at 2.71 Å, 2 Sn at 2.96 and 3.15 Å and 6 Sr (2 at 3.45, 2 at 3.46 and 2 at 3.58 Å)", "Si": "1 Si at 2.36 Å, 2 Sn at 2.66 and 2.71 Å and 6 Sr (2 at 3.43, 2 at 3.44 and 2 at 3.49 Å)"}, "lowest_mixture_of_other_formulas": [{"formula": "SrSn", "space_group": "Cmcm", "share_of_atoms": 0.545, "formation_energy_eV_per_atom": -0.795, "structure_is_from": "the Materials Project"}, {"formula": "SrSn2", "space_group": "P6_3mc", "share_of_atoms": 0.273, "formation_energy_eV_per_atom": -0.604, "structure_is_by_analogy": true}, {"formula": "Si", "share_of_atoms": 0.182}], "energy_above_that_mixture_meV_per_atom": 70}, "structure": {"cell": {"a": 7.726, "b": 4.857, "c": 8.806, "beta": 90.54}, "sites": [["Sr", "2m", 0.2507, 0, 0.6134], ["Sr", "2m", 0.2816, 0, 0.1364], ["Sn", "1b", 0, 0.5, 0], ["Sn", "2n", 0.0819, 0.5, 0.35], ["Sn", "2n", 0.3775, 0.5, 0.8695], ["Si", "2n", 0.4244, 0.5, 0.383]], "relaxed_in": "r²SCAN", "before_relaxation": {"source": "a calculated one from the Alexandria database", "space_group": "P2/m", "cell": {"a": 7.73, "b": 4.835, "c": 8.894, "beta": 91.1}, "sites": [["Sr", "2m", 0.2541, 0, 0.6083], ["Sr", "2m", 0.2847, 0, 0.1378], ["Sn", "1b", 0, 0.5, 0], ["Sn", "2n", 0.0771, 0.5, 0.3475], ["Sn", "2n", 0.3748, 0.5, 0.8681], ["Si", "2n", 0.4242, 0.5, 0.3825]]}}, "notes_on_the_results": {"notes": ["No moments survive from a start with parallel spins."]}, "run_times": {"relaxation_and_ground_state": ["The learned potential PET-MAD, first guess at the structure, which DFT may not use (11 atoms): 10 s on 4 vCPUs (AMD EPYC).", "r²SCAN single point, 2 runs (11 atoms): 16 s (96 k-points, light settings) and 17 s (32 k-points, spin-polarised) on 4 vCPUs (AMD EPYC).", "r²SCAN single point, 2 runs (11 atoms): 8 s (96 k-points, spin-polarised, light settings) and 14 s (280 k-points) on 16 vCPUs (AMD EPYC).", "r²SCAN relaxation (11 atoms, 120 k-points, 5 steps): 14 s on 16 vCPUs (AMD EPYC).", "r²SCAN single point with band energies (11 atoms, 144 k-points, bands at 222 k-points): 16 s on 16 vCPUs (AMD EPYC).", "r²SCAN single point with density of states (11 atoms, 72 k-points, 576-point k-mesh for the density of states): 17 s on 16 vCPUs (AMD EPYC).", "r²SCAN+SOC single point with density of states (11 atoms, 72 k-points, 576-point k-mesh for the density of states): 38 s on 16 vCPUs (AMD EPYC).", "Together these used 31 vCPU-minutes."]}}